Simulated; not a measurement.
{"formula": "Sr2InNbO6", "space_group": "P2_1/c", "property": "point defect", "of": {"defect": "Mg on In's site"}, "method": {"name": "HSE06 supercell at one k-point, with the atoms held where r²SCAN left them after a search in PBEsol, and corrected for its size", "program": "VASP 6.6.1, with our DFT code for the band gap and the permittivities, and pydefect 0.10.1 for the correction", "known_error": "Only two deep acceptors' levels were checked, which were 0.06 and 0.13 eV deeper than measured; it binds localised holes less deeply than our study in r²SCAN, by up to 2 eV in the widest gaps."}, "notes": ["Charges from +3 to −1 were calculated, in a supercell of 80 atoms whose images lie 11.5 Å apart. There, at one mean-value k-point, away from Γ, VASP relaxed 15 defect structures with PBEsol, and then, with r²SCAN, the best at each charge that the defect held. A relaxation stops, often at its first step in the second functional, once it is predicted to gain under 4 meV more in the first or 8 meV in the second, and that gain is counted. One that runs out of steps may have up to 50 meV left. The size correction (after Kumagai and Oba) uses a static permittivity of 23 to 26 by axis.", "This Mg has no valence electron left to give once the defect's charge is −1, so at +1 the further holes are on the host's atoms. Only the nearest neighbours are listed, so longer bonds may be left out.", "In such a compound of Nb, HSE06's gap may be too wide as well as too narrow, and the levels' depths err with it.", "The remaining notes are on the crystal's structure and ground state.", "In a wide-gap oxide of Ti, V, Nb, Ta, Mo or W, the gap in r²SCAN is typically 0 to 15% below the measured edge of absorption, by our tests."], "caution": "Some of these results are doubtful; see the notes after them.", "values": {"host_band_gap_eV": 5.28, "stable_charges": [2, 1, -1], "transition_levels": [{"charges": "+2/+1", "above_valence_band_eV": 0.7, "below_conduction_band_eV": 4.57}, {"charges": "+1/-1", "above_valence_band_eV": 0.98, "below_conduction_band_eV": 4.29}]}, "structure": {"cell": {"a": 5.734, "b": 5.769, "c": 9.947, "beta": 125.29}, "sites": [["Sr", "4e", 0.2435, 0.0303, 0.7496], ["In", "2a", 0, 0, 0], ["Nb", "2d", 0.5, 0, 0.5], ["O", "4e", 0.1909, 0.206, 0.4646], ["O", "4e", 0.2579, 0.7257, 0.4623], ["O", "4e", 0.33, 0.0162, 0.2605]], "relaxed_in": "r²SCAN", "starting_structure": "a measured one from the Crystallography Open Database"}, "ground_state": {"method": "r²SCAN", "program": "our DFT code", "energy_above_hull_meV_per_atom": 0, "magnetic_order": "none"}, "notes_on_the_results": {"notes": ["VASP then ran HSE06 on four of the defect's structures and on the perfect cell, with the atoms held. Those are the states that were stable in r²SCAN or might become so, and the hybrid hasn't tested any other charge. The valence-band top is the perfect cell's highest level, moved by r²SCAN's step from its k-point to the true top, and the gap of 5.3 eV is HSE06's by our DFT code.", "As the Fermi level rises through the gap, the defect's charge goes from +2 to +1, then −1. (+2/+1) lies 0.70 eV above the valence-band top and 4.57 eV below the conduction-band bottom. (+1/−1) lies 0.98 eV above the valence-band top and 4.29 eV below the conduction-band bottom. It takes more than one electron at once (negative U), and there the charge 0 lies 0.35 eV higher.", "Counting from the valence-band top, the study from r²SCAN's energies, in the same gap, has (+2/0) at 0.86 eV; (0/−1) at 0.91 eV. That study's energy at a charge of 0 isn't plain r²SCAN's, whose self-interaction tends to spread a carrier. The trapped hole's energy is taken from its orbital, as calculated in the same structure without that carrier.", "At a charge of −1, it has 6 O at 2.11 Å, where In had 6 O at 2.16 Å. At a charge of +1, it has 6 O at 1.95 to 2.18 Å, where In had 6 O at 2.16 Å, and one O atom has moved 1.1 Å off its site, and two O have formed a bond of 1.51 Å. At a charge of +2, with one unpaired electron and 79% of the atoms' spin on two O, it has 6 O at 1.92 to 2.21 Å, where In had 6 O at 2.16 Å, and lies 0.3 Å off the site, and one O atom has moved 1.3 Å off its site, and two O have formed a bond of 1.41 Å.", "At a charge of +2, HSE06 leaves a force of 2.8 eV/Å, net of any in the perfect cell, on an atom, so that state might gain up to some tenths of an eV by relaxing. With self-interaction taken out, the study in r²SCAN traps a hole 0.91 eV from the valence-band top, at a charge of 0. Methods can differ by half an eV or more on such a carrier, even on one structure.", "The remaining notes are on the crystal's structure and ground state.", "Learned potentials relaxed some other structures of this formula and put them higher, and DFT didn't calculate them, so one may still be lower."]}, "run_times": {"this_property": ["Our DFT code, r²SCAN single point (20 atoms, 36 k-points): 15 s on 4 vCPUs (AMD EPYC).", "Our DFT code, HSE06 single point with band energies (20 atoms, 24 k-points, bands at 5 k-points): 77 s on 16 vCPUs (AMD EPYC).", "Our DFT code, r²SCAN single point with band energies (20 atoms, 64 k-points, bands at 4 k-points): 15 s on 4 vCPUs (AMD EPYC).", "Our DFT code, r²SCAN DFPT Γ-point phonons, permittivity and Born charges with their ground state (20 atoms, 36 k-points, further k-points of its own for the field's response): 1.8 min on 16 vCPUs (Intel Xeon).", "pydefect, finite-size charge corrections, 23 runs: 2 to 5 s each on 4 vCPUs, summing to 63 s.", "Its runs, timed or not, include those on the perfect crystal, and the semilocal search for the defect's structures."]}}